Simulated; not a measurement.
{"formula": "PuCoSbH", "space_group": "P3m1", "property": "magnetic ground state among collinear orders", "method": {"name": "r²SCAN", "program": "dft", "known_error": "On compounds of Ce, Yb and the actinides in our tests, it told rightly whether a magnet has a net moment or is an antiferromagnet in 29 of 41, and gave moments to 30 of 43 that have no magnetic order."}, "notes": ["The moments are spins alone, and a site's is that within a sphere whose radius is about 0.4 of its atom's shortest bond.", "The values with spin–orbit coupling rest on a further run, with no atom moved and the spins started along c. All the others leave it out. A small change in an actinide's spin doesn't show that the coupling matters little.", "A partly filled 5f shell has several states in r²SCAN, and a calculation can end in one that is up to 0.1 eV per atom above the lowest, with another gap and another ranking of the magnetic orders.", "The moments on plutonium are the spins alone, without the orbital moment, which opposes the spin and is usually as large or larger. The real moments on plutonium, and their order, may be quite different, or they may vanish. With five 5f electrons plutonium's real moment is about 1 μB at most, and with six it is zero, so a larger spin here doesn't mean a larger real moment.", "The fillings of the 5f orbitals in these states weren't compared, so some of the difference between them may not be a coupling of the spins.", "r²SCAN puts the filled 5f levels of plutonium too high and the empty ones too low, so the real gap may be much wider than r²SCAN's.", "The ground state's two gaps alone don't show whether spin–orbit coupling has inverted the bands.", "r²SCAN puts the magnetic metals Cr, Fe and Co too low in energy beside many of their compounds, so this crystal's energy above the hull may be too high."], "caution": "Some of these results are doubtful; see the notes after them.", "values": {"magnetic_order": "antiferromagnetic", "kind_of_order_is_decided_in_this_method": true, "net_moment_μB_per_formula_unit": 0.0, "site_moments_μB": {"Pu": [4.57, -4.57], "Co": [1.28, -1.28]}, "with_spin_orbit": {"sizes_of_spin_moments_μB": {"Pu": 4.35, "Co": 1.26}}, "without_it_on_the_same_k_points": {"sizes_of_spin_moments_μB": {"Pu": 4.57, "Co": 1.28}}, "list_of_orders": [{"order": "the ground state's order (spins opposed in all of the Pu–Pu pairs at 4.22 Å, 2/3 at 4.26 Å and 1/3 at 7.38 Å)", "energy_meV_per_magnetic_atom": -70}, {"order": "spins opposed in all of the Pu–Pu pairs at 4.22 Å, 2/3 at 4.26 Å and 2/3 at 7.38 Å", "energy_meV_per_magnetic_atom": -70}, {"order": "spins opposed in half of the Pu–Pu pairs at 4.22 Å, 2/3 at 4.26 Å and 1/3 at 7.38 Å", "energy_meV_per_magnetic_atom": -63}, {"order": "spins opposed in none of the Pu–Pu pairs at 4.22 Å, 2/3 at 4.26 Å and 2/3 at 7.38 Å", "energy_meV_per_magnetic_atom": -62}, {"order": "parallel spins", "energy_meV_per_magnetic_atom": 0}]}, "structure": {"cell": {"a": 4.32, "c": 4.286}, "sites": [["Pu", "1a", 0, 0, 0], ["Co", "1b", "1/3", "2/3", 0.4135], ["Sb", "1c", "2/3", "1/3", 0.5228], ["H", "1b", "1/3", "2/3", 0.0345]], "relaxed_in": "r²SCAN", "starting_structure": "a calculated one from the Alexandria database"}, "ground_state": {"method": "r²SCAN", "program": "dft", "energy_above_hull_meV_per_atom": 18}, "notes_on_the_results": {"notes": ["By their coarse meshes of k-points, the list's energies can be several meV off.", "Spins are opposed in 1/3 of the Co–Pu pairs at 3.06 Å and in 2/3 at 3.54 Å.", "This is the lowest state found from eight collinear starts. The list's distances and energies, per Pu or Co atom, are from rougher runs with fewer k-points, on the structure relaxed from parallel spins. With the two compared states relaxed and with the full k-points, this state lies 100 meV per Pu or Co atom below parallel spins. The list leaves out further states, from −61 up.", "In its magnetic order, a distortion shifts atoms by up to 0.05 Å, which is averaged out in the structure that is given."]}}